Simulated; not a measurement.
{"formula": "FeAsP", "space_group": "Pmn2_1", "property": "effective masses", "method": {"name": "r²SCAN without spin–orbit coupling or phonons, as the bare bands' conductivity masses, averaged over each edge's carriers at 300 K", "program": "The DFT code and BoltzTraP2 26.3.1", "known_error": "We have no test on the edges of a gap that may lie between d levels, whose masses depend strongly on the functional."}, "notes": ["A carrier's mass is the harmonic mean over directions.", "The distance to the next band is the least at one k-point, among the states within 0.1 eV of the edge.", "Coordinates of k are in the reciprocal axes of the conventional cell.", "The remaining notes are on the crystal's structure and ground state.", "r²SCAN puts the magnetic metals Cr, Fe and Co too low in energy beside many of their compounds, so one that has been made can seem unstable, most of all where that element is among its competing phases."], "caution": "Some of these results are doubtful; see the notes after them.", "structure": {"cell": {"a": 2.796, "b": 5.808, "c": 5.088}, "sites": [["Fe", "2a", 0, 0.2355, 0], ["As", "2a", 0, 0.6192, 0.1627], ["P", "2a", 0, 0.8879, 0.8124]], "relaxed_in": "r²SCAN", "starting_structure": "a calculated one from the Open Quantum Materials Database"}, "values": {"electron_mass_mₑ": 1.3, "electron_masses_by_direction_mₑ": {"along c": 0.96, "along a": 1.0, "along b": 2.7}, "electron_density_of_states_mass_mₑ": 2.2, "effective_density_of_conduction_states_at_300_K_per_cm3": 8.3e+19, "conduction_bottom_at": "near k = (0.28, 0, 0)", "distance_to_the_next_conduction_band_eV": 0.32, "hole_mass_mₑ": 1.5, "hole_masses_by_direction_mₑ": {"along c": 1.3, "along b": 1.3, "along a": 2.1}, "hole_density_of_states_mass_mₑ": 2.4, "effective_density_of_valence_states_at_300_K_per_cm3": 9.5e+19, "valence_top_at": "near k = (0.21, 0.5, 0)", "distance_to_the_next_valence_band_eV": 0.23}, "ground_state": {"method": "r²SCAN", "program": "dft", "energy_above_hull_meV_per_atom": 31, "magnetic_order": "none"}, "notes_on_the_results": {"notes": ["HSE06 puts the valence top at zone-boundary point k = (0.5, 0.5, 0.5), so the holes' masses may differ from these.", "The gap of these bands, 0.41 eV, is well under HSE06's with spin–orbit coupling, 1.35, but HSE06 can overstate the gaps of such compounds, so either may be the nearer.", "The remaining notes are on the crystal's structure and ground state.", "In r²SCAN, a gap as narrow as this crystal's is often half the real one, or less."]}, "run_times": {"this_property": ["r²SCAN single point with band energies, 6 runs (6 atoms, 270 k-points): from 8 s (bands at 2 k-points) to 21 s (bands at 287 k-points) on 4 vCPUs (AMD EPYC), summing to 1.7 min.", "BoltzTraP2, band interpolation and Boltzmann transport (6 atoms, 5 bands, 616 irreducible k-points): 10 s on 4 vCPUs (AMD EPYC).", "Together these used 7.3 vCPU-minutes."]}}